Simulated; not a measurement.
{"formula": "Na6PbO5", "space_group": "I4mm", "property": "infrared spectrum", "method": {"name": "r²SCAN, from the harmonic vibrations at Γ and the Born charges", "program": "dft", "known_error": "In our tests of r²SCAN on 200 measured infrared and Raman lines of 41 crystals, half of the frequencies were within 1.6% and nine in ten within 7%, soft ones worst, but no intensity was compared with a measurement."}, "notes": ["By symmetry, the optical modes are 4B1 + 3B2, seen in Raman spectra alone; 6A1 + 9E, seen in both Raman and infrared spectra; and 2A2, seen in neither.", "Only a few kinds of bond are examined in naming a mode's motion, so it may also stretch others.", "The lines are at their harmonic, transverse frequencies. Stability away from Γ wasn't calculated. Intensities are areas, averaged over directions and for a mole of the formula as it's written. A relative one has the largest as 100, and is null where symmetry forbids the line. Brackets give the direction of the field that is absorbed. Only the main shares of the kinetic energy are given.", "r²SCAN can greatly overstate the polar distortion of a salt of Pb or Bi, and the frequencies and the static permittivity may then be well off.", "The values leave out spin–orbit coupling.", "The remaining notes are on the crystal's structure and ground state.", "The gap in r²SCAN is typically 20 to 30% too narrow, by our tests."], "caution": "Some of these results are doubtful; see the notes after them.", "values": {"infrared_active_lines": 15, "strongest_line_cm-1": 491, "its_intensity_km_per_mol": 1209, "total_intensity_km_per_mol": 4204, "highest_polar_longitudinal_frequency_cm-1": 566, "lines": [{"frequency_cm-1": 118, "symmetry": "B2", "relative_intensity": null, "raman_active": true, "kinetic_energy": "Na 100%"}, {"frequency_cm-1": 137, "symmetry": "A2", "relative_intensity": null, "raman_active": false, "kinetic_energy": "O 99%", "motion": "turns PbO₅ groups"}, {"frequency_cm-1": 151, "symmetry": "E (⊥ c)", "relative_intensity": 0, "raman_active": true, "kinetic_energy": "Na 78%, Pb 17%"}, {"frequency_cm-1": 151, "symmetry": "A1 (∥ c)", "relative_intensity": 15, "raman_active": true, "kinetic_energy": "Na 89%"}, {"frequency_cm-1": 162, "symmetry": "A2", "relative_intensity": null, "raman_active": false, "kinetic_energy": "Na 99%"}, {"frequency_cm-1": 165, "symmetry": "A1 (∥ c)", "relative_intensity": 0, "raman_active": true, "kinetic_energy": "Na 48%, Pb 38%"}, {"frequency_cm-1": 165, "symmetry": "E (⊥ c)", "relative_intensity": 0, "raman_active": true, "kinetic_energy": "Na 74%"}, {"frequency_cm-1": 175, "symmetry": "B2", "relative_intensity": null, "raman_active": true, "kinetic_energy": "Na 99%"}, {"frequency_cm-1": 205, "symmetry": "B1", "relative_intensity": null, "raman_active": true, "kinetic_energy": "Na 96%"}, {"frequency_cm-1": 207, "symmetry": "E (⊥ c)", "relative_intensity": 14, "raman_active": true, "kinetic_energy": "Na 84%"}, {"frequency_cm-1": 222, "symmetry": "A1 (∥ c)", "relative_intensity": 0, "raman_active": true, "kinetic_energy": "Na 99%"}, {"frequency_cm-1": 235, "symmetry": "E (⊥ c)", "relative_intensity": 4, "raman_active": true, "kinetic_energy": "Na 82%, O 17%"}, {"frequency_cm-1": 259, "symmetry": "E (⊥ c)", "relative_intensity": 35, "raman_active": true, "kinetic_energy": "O 76%, Na 24%"}, {"frequency_cm-1": 270, "symmetry": "E (⊥ c)", "relative_intensity": 80, "raman_active": true, "kinetic_energy": "O 77%, Na 17%", "motion": "bends PbO₅ groups"}, {"frequency_cm-1": 284, "symmetry": "B1", "relative_intensity": null, "raman_active": true, "kinetic_energy": "O 84%, Na 16%", "motion": "bends PbO₅ groups"}, {"frequency_cm-1": 308, "symmetry": "E (⊥ c)", "relative_intensity": 0, "raman_active": true, "kinetic_energy": "Na 53%, O 42%"}, {"frequency_cm-1": 318, "symmetry": "B1", "relative_intensity": null, "raman_active": true, "kinetic_energy": "Na 79%, O 21%"}, {"frequency_cm-1": 322, "symmetry": "E (⊥ c)", "relative_intensity": 0, "raman_active": true, "kinetic_energy": "O 50%, Na 49%"}, {"frequency_cm-1": 322, "symmetry": "A1 (∥ c)", "relative_intensity": 65, "raman_active": true, "kinetic_energy": "O 66%, Na 32%", "motion": "bends PbO₅ groups"}, {"frequency_cm-1": 362, "symmetry": "B2", "relative_intensity": null, "raman_active": true, "kinetic_energy": "O 99%", "motion": "bends PbO₅ groups"}, {"frequency_cm-1": 455, "symmetry": "B1", "relative_intensity": null, "raman_active": true, "kinetic_energy": "O 91%", "motion": "stretches Pb–O antisymmetrically"}, {"frequency_cm-1": 488, "symmetry": "A1 (∥ c)", "relative_intensity": 29, "raman_active": true, "kinetic_energy": "O 96%", "motion": "stretches Pb–O antisymmetrically"}, {"frequency_cm-1": 491, "symmetry": "E (⊥ c)", "relative_intensity": 100, "raman_active": true, "kinetic_energy": "O 90%", "motion": "stretches Pb–O antisymmetrically"}, {"frequency_cm-1": 554, "symmetry": "A1 (∥ c)", "relative_intensity": 2, "raman_active": true, "kinetic_energy": "O 99%", "motion": "stretches Pb–O symmetrically"}]}, "structure": {"cell": {"a": 7.71, "c": 5.522}, "sites": [["Na", "4b", 0, 0.5, 0], ["Na", "8c", 0.1986, 0.1986, 0.098], ["Pb", "2a", 0, 0, 0.6578], ["O", "2a", 0, 0, 0.2748], ["O", "8d", 0.2725, 0, 0.7603]], "relaxed_in": "r²SCAN", "starting_structure": "a calculated one from the Materials Project"}, "ground_state": {"method": "r²SCAN", "program": "dft", "energy_above_hull_meV_per_atom": 0, "magnetic_order": "none"}, "notes_on_the_results": {"notes": ["The second strongest line, at 270 cm⁻¹, is 80% as strong as the strongest, so a small error could make them change places.", "The Born charges, as means over directions and each element's atoms, are 1.00 for Na, 3.24 for Pb and −1.85 for O. A line's dipole needn't follow from the mean Born charges, since their principal values run from −2.61 to −1.48 for O."]}, "run_times": {"this_property": ["r²SCAN DFPT Γ-point phonons, permittivity and Born charges with their ground state (12 atoms, 96 k-points, further k-points of its own for the field's response): 34 s on 16 vCPUs (AMD EPYC)."]}}